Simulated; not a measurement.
{"material": "amorphous SiO₂/largely crystalline HfO₂ with an oxide layer of 50% Be and 50% C, at 3.6×10¹⁴ cations/cm²", "family": "thinner and thicker dipole layers between amorphous silica and largely crystalline hafnia", "design": {"dopant": "Be", "codopant": "C", "share": 50, "cations": 4}, "added_cations_1e14_per_cm2": {"Be": 1.81, "C": 1.81}, "method": "Learned potentials made this structure. NEP89 quenched the two films, and PET-MAD relaxed them, and then, with every mass set to 25 u, melted the middle of the stack at 5000 K, held it at 3200 K for 4.5 ps, cooled it to 1400 K in 9 ps and then to 100 K, and relaxed it. r²SCAN in our DFT code at 500 eV (PAW, Γ point, dipole correction) then relaxed it for up to 12 steps, towards 0.12 eV/Å. Atoms tagged 0 stayed where the potentials put them, and those tagged 2 moved as one body. The undoped stacks' and crystalline oxides' values were calculated beforehand in our DFT code, with the same PAW files. A threshold shift is the vacuum step of a blank, which is the same stack with a layer of HfO₂, less this stack's. In trials with C alone, at eight cations a cell, no chain of bonds joined the silica to the hafnia in 12 of 16 cells. The shift of such a cell is that of two separate faces with the oxide between them, and not of a bonded gate stack. About half of the carbon was free CO₂. The blank's layer has as many cations as this one. What HSE06 adds to the blank is taken from a blank with eight. No cell was tested for whether bonds still join the silica to the hafnia.", "check_against_measurements": {"summary": "At these doses this method failed its check, on La, Al and Y. With 4 cations their shifts from the blank were 0.165 V off (root mean square), where predicting no shift gives 0.166, and with 12 they were 0.37 V off, against 0.29. From the stack with no layer, which wasn't the check's zero, they were 0.05 and 0.20 V off. At both doses the three came out in the measured order, and differences between them were 0.04 and 0.31 V off, against 0.26 and 0.47 for predicting none. The measured values were interpolated or scaled from other doses. The other elements, and the gap, thickness and energy, are unchecked.", "properties": {}}, "limits": "There is no silicon channel, gate metal or fixed charge, and the layer was put at the interface by hand. The potentials have no explicit long-range electrostatics. PET-MAD's energies favour large dipoles more than r²SCAN's do, so it probably exaggerates differences between layers. The slab's free faces can set its gap. The melt's height is fixed by an assumed volume for each oxide, which the added thickness mostly repeats.", "zero_of_the_shifts": "The blank only adds HfO₂ to HfO₂, which should shift nothing, yet its vacuum step lies 0.21 ± 0.05 V from that of the stack with no layer, for an unknown cause. So the zero of these shifts is unsure by about that much, and those from the blank were mostly more negative than the measured ones. This layer's mean shift is negative from the blank and positive from the stack with no layer, so the calculation doesn't show which way it moves a threshold.", "cells": 120, "threshold_shift_V": {"mean": -0.078, "standard_error": 0.097}, "added_thickness_angstrom": {"mean": 1.278, "standard_error": 0.024}, "slab_gap_r2SCAN_plus_HSE06_opening_eV": {"mean": 4.815, "standard_error": 0.061}, "energy_per_cation_from_crystalline_oxide_eV": {"mean": 0.479, "standard_error": 0.066}, "single_cells_shifts_V": [-1.78, -1.87, -1.72, 1.22, -0.97, 1.83, 0.33, 0.89, -0.3, 0.52, -0.54, -0.38, -0.52, -3.81, -1.17, -1.4, 0.06, 1.43, 0.59, -1.74, -0.67, 0.89, -1.52, -1.11, -0.51, 1.71, 0.41, 0.82, 0.38, 0.74, -1.5, -1.64, -1.38, -0.07, 0.04, -0.62, -0.66, 0.95, 0.95, -0.47, -1.0, 0.96, -2.38, -1.38, 2.0, 0.08, -0.63, 2.01, 0.66, 1.07, -0.96, -1.18, 0.77, -0.33, 0.14, 0.03, 1.23, -0.58, 1.01, -0.98, -0.66, -0.59, 1.1, -0.99, -1.22, -0.59, -0.05, 0.37, -0.42, 0.17, -0.01, 1.0, -0.71, 2.49, 0.08, 0.38, -0.37, -0.02, -1.03, -0.28, 1.16, -0.79, -0.19, 1.45, -0.68, 1.95, 0.65, -1.01, -0.07, -0.53, -0.54, -0.4, -0.13, 1.14, 0.28, 0.15, -0.3, -0.04, -0.51, -0.14, -1.74, -0.74, 0.73, 1.98, -1.35, 0.83, -1.8, -0.21, -0.54, 0.33, 0.01, 0.96, 0.37, 1.0, 0.5, -1.21, 0.45, 0.4, 1.06, 1.52], "report": "Means over 120 cells, each ± its standard error. Learned potentials melted, quenched and relaxed them, and r²SCAN relaxed their middles further.\nLeft out: 7 because an atom of the melt reached an outer face; 1 because the gap was under 0.2 eV.\nThreshold shift from the blank: −0.08 ± 0.10 V. Single cells scatter by 1.06 V, with quartiles of −0.69, −0.07 and +0.73 V.\nThat is a dipole of −0.06 ± 0.07 D for each added cation, counted positive where the hafnia's side is positive.\nFrom the stack with no layer, the shift would be +0.15 ± 0.10 V. At this dose that zero came nearer the measurements, on the three elements that were compared. The two zeros give opposite signs here.\nFormal ionic charges on the same atoms, with no electronic screening, would give +0.05 ± 0.36 V from the blank.\nIn 4 of the cells, HSE06 at fixed atoms moves the shift by −0.05 ± 0.04 V. That isn't included.\nNo measured shift was compared for Be.\nNo measured shift was compared for C.\nBe: effective coordination number 3.0, with Be–O bonds of 1.56 Å. Of its oxygens, 39% also bind Si and 67% Hf. Its depths have a standard deviation of 2.0 Å.\nC: effective coordination number 2.5, with C–O bonds of 1.23 Å. Of its oxygens, 9% also bind Si and 53% Hf. Its depths have a standard deviation of 1.5 Å.\nAgainst the stack with no layer, Si–O–Si bridges change by +0.1 ± 0.2 a cell, and oxygens on just one Si by −0.1 ± 0.3. Against the blank, whose HfO₂ itself opens about two bridges, they change by +1.5 ± 0.2 and −3.1 ± 0.4.\nThickness added to the stack with no layer: +1.28 ± 0.02 Å. The melt was held 1.19 Å taller, by an assumed 32.9 Å³ for each added cation with its oxygen, so this thickness mostly repeats an input.\nGap of the whole slab: 4.82 ± 0.06 eV, against 5.12 in the blank. It is r²SCAN's mean of 3.85 eV, plus the 0.96 eV that HSE06 adds in 4 of the cells.\nIn r²SCAN the highest filled state lies 95% on O, with 34% in the two unmelted outer layers. In r²SCAN the lowest empty state lies 50% on Hf, 43% on O, 5% on Si, with 65% in the two unmelted outer layers. A state's shares are as our DFT code divides it among the atoms, and another division would give other shares.\nEnergy to take in a cation from BeO (space group 186, relaxed in r²SCAN in VASP) and CO₂ (space group 205, relaxed in r²SCAN in VASP): +0.48 ± 0.07 eV. It includes what the fast quench leaves in the glass.\nIn trials with C alone, at eight cations a cell, no chain of bonds joined the silica to the hafnia in 12 of 16 cells. The shift of such a cell is that of two separate faces with the oxide between them, and not of a bonded gate stack. About half of the carbon was free CO₂.\nThe blank's layer has as many cations as this one. What HSE06 adds to the blank is taken from a blank with eight. No cell was tested for whether bonds still join the silica to the hafnia.\nr²SCAN's root mean square force on the melted atoms was 0.21 eV/Å before it relaxed them. The largest force left in a cell has a median of 0.11 eV/Å, and is at most 1.83.", "run_times": ["melt and quench of 2 cells with the learned potential PET-MAD, 64 runs (154 atoms): 2,190 to 4,213 s each on 4 vCPUs (AMD EPYC, Intel Xeon).", "r²SCAN relaxation in our DFT code, 121 runs (154 atoms): 111 to 4,008 s each on 16 vCPUs (AMD EPYC, Intel Xeon).", "HSE06 single point in our DFT code, 4 runs (154 atoms): 328 to 388 s each on 16 vCPUs (AMD EPYC)."]}